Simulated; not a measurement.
{"formula": "Ca3Hf2TaN6", "space_group": "C2/m", "property": "electric field gradients and quadrupole couplings", "method": {"name": "r²SCAN", "program": "dft", "known_error": "In our tests on 74 crystals, 83 quadrupole couplings of various elements lay typically 10% from the measured ones, and within 25% four times in five, though small ones can be far off."}, "notes": ["The gradients are for atoms at rest. Vzz is the tensor's principal value of largest size. A coupling is the size of eQVzz/h, for the isotope's tabulated quadrupole moment Q (Stone, IAEA, INDC(NDS)-0833, 2021). A site's number counts its element's sites in the structure's order.", "Spin–orbit coupling is left out, which can move the gradients at and beside Hf and Ta. In our tests it moved some heavy elements' by next to nothing, and Bi's in Bi₂Se₃ by over half."], "caution": "Some of these results are doubtful; see the notes after them.", "structure": {"cell": {"a": 14.521, "b": 3.238, "c": 6.705, "beta": 106.02}, "sites": [["Ca", "2a", 0, 0, 0], ["Ca", "4i", 0.3336, 0, 0.6664], ["Hf", "4i", 0.3337, 0, 0.166], ["Ta", "2c", 0, 0, 0.5], ["N", "4i", 0.154, 0, 0.5977], ["N", "4i", 0.1744, 0, 0.0635], ["N", "4i", 0.494, 0, 0.2778]], "relaxed_in": "r²SCAN", "starting_structure": "a calculated one from the Alexandria database"}, "values": {"sites": {"Ca1": {"Vzz_1e21_V_per_m2": -2.75, "asymmetry": 0.49, "isotope": "43Ca", "quadrupole_coupling_size_MHz": 2.71, "highest_NQR_line_MHz": 0.566}, "Ca2": {"Vzz_1e21_V_per_m2": -2.7, "asymmetry": 0.36, "isotope": "43Ca", "quadrupole_coupling_size_MHz": 2.67, "highest_NQR_line_MHz": 0.564}, "Hf": {"Vzz_1e21_V_per_m2": 6.3, "asymmetry": 0.2, "isotope": "177Hf", "quadrupole_coupling_size_MHz": 514, "highest_NQR_line_MHz": 110}, "Ta": {"Vzz_1e21_V_per_m2": -9.51, "asymmetry": 0.07, "isotope": "181Ta", "quadrupole_coupling_size_MHz": 729, "highest_NQR_line_MHz": 156}, "N1": {"Vzz_1e21_V_per_m2": 0.29, "asymmetry": 0.04, "Vzz_axis": "towards a neighbouring Ta", "isotope": "14N", "quadrupole_coupling_size_MHz": 0.143, "highest_NQR_line_MHz": 0.109}, "N2": {"Vzz_1e21_V_per_m2": 0.27, "asymmetry": 0.46, "Vzz_axis": "at 63° to its shortest bond (to Hf)", "isotope": "14N", "quadrupole_coupling_size_MHz": 0.134, "highest_NQR_line_MHz": 0.116}, "N3": {"Vzz_1e21_V_per_m2": 0.71, "asymmetry": 0.98, "isotope": "14N", "quadrupole_coupling_size_MHz": 0.35, "highest_NQR_line_MHz": 0.348}}}, "ground_state": {"method": "r²SCAN", "program": "dft", "energy_above_hull_meV_per_atom": 0, "magnetic_order": "none"}, "notes_on_the_results": {"notes": ["By Löwdin's projections, N1's p orbital along the axis of Vzz holds 1.43 electrons, and the two across it 1.43 each on average; N2's p orbital along the axis of Vzz holds 1.43 electrons, and the two across it 1.44 each on average; N3's p orbital along the axis of Vzz holds 1.41 electrons, and the two across it 1.43 each on average. These counts move charge from anions to cations, so they compare only between sites with like neighbours, and to about 0.03 electron. In our tests an imbalance of under 0.2 electron followed the gradient poorly.", "At Ca1, Ca2, Hf and Ta, a coarser mesh of k-points may change the gradient by up to a quarter, or by 0.04 × 10²¹ V/m² where it is small.", "Where the asymmetry is near 1, Vzz's sign and axis say little.", "The remaining notes are on the crystal's structure and ground state.", "The ground state's Fermi level lies about 1.2 eV above a gap of about 0.6 eV, with 1 electron between them for every 12 atoms."]}, "run_times": {"this_property": ["r²SCAN single point with electric field gradients, 2 runs (12 atoms): 12 s (600 k-points) and 21 s (1,280 k-points) on 16 vCPUs (AMD EPYC).", "r²SCAN single point (12 atoms, 600 k-points): 17 s on 16 vCPUs (AMD EPYC).", "Together these used 13 vCPU-minutes."]}}